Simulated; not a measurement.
{"formula": "YFe2Al9", "space_group": "I4_1/amd", "property": "orbital make-up of the electronic states", "method": {"name": "r²SCAN, with Löwdin's projections of the states", "program": "our DFT code", "known_error": "In our tests on 61 crystals, our DFT code and VASP agreed within 0.05 eV on a centre and 1 point on a share nine times in ten, but another choice of orbitals often changes a share by 10 to 60% of itself, and typically moves a centre by 0.1 eV, or by 0.3 for an early metal's d and 0.7 for a metal's p."}, "notes": ["Our DFT code projects the states on free atoms' orbitals, made orthogonal by Löwdin's method, and our own script averages over energy, so counts and shares are approximate.", "A shell's centre is the mean energy of the middle 80% of its filled states, over all its element's atoms, and its marks are the means around their 10% and 90% points. Its count includes its share of the bonds, so a formally empty shell has one too.", "Energies are from the Fermi level, and states are counted down to −12 eV, or −17 for Y 4d and Al 3p. A shell may have gaps between its marks, so its centre is a mean and needn't be a level. Weight in a distant band can pull a mark far out, and the centre too.", "Densities of states are of both spins, and are converged to about 5%, except beside narrow peaks and in dips. Those at the Fermi level are averaged over about 0.1 eV, so beside a steep edge they take in its tail.", "The rest of the states lies in shells that aren't named, such as most elements' outer s, or in no orbital, as between the atoms. Most metals' empty p shells aren't projected on, so their neighbours' counts and shares take in part of that weight.", "The d shell of Y is wide enough to take in part of the neighbours' states, so its weight in the filled states and at the Fermi level can be too high.", "The remaining notes are on the crystal's structure and ground state.", "r²SCAN puts the magnetic metals Cr, Fe and Co too low in energy beside many of their compounds, so one that has been made can seem unstable, most of all where that element is among its competing phases.", "r²SCAN can give a metal moments that are too large, or that the real one lacks, and can choose the wrong order."], "caution": "The crystal's structure or ground state is in some doubt; see the notes after the results.", "structure": {"origin_choice": 2, "cell": {"a": 10.562, "c": 6.736}, "sites": [["Y", "4a", 0, 0.75, 0.125], ["Fe", "8d", 0, 0, 0.5], ["Al", "4b", 0, 0.25, 0.375], ["Al", "32i", 0.1228, 0.0519, 0.1919]], "relaxed_in": "r²SCAN", "starting_structure": "a calculated one from the Alexandria database"}, "values": {"filled_shells": {"Y 4d": {"electrons_per_atom": 2.1, "centre_eV": -2.51, "lower_mark_eV": -6.3, "upper_mark_eV": -0.3}, "Fe 3d": {"electrons_per_atom": 7.1, "centre_eV": -1.8, "lower_mark_eV": -3.6, "upper_mark_eV": -0.5}, "Al 3p": {"electrons_per_atom": 2.2, "centre_eV": -4.19, "lower_mark_eV": -8.5, "upper_mark_eV": -1.0}}, "states_at_the_fermi_level_per_eV_per_atom": 0.44, "mean_states_per_eV_per_atom_in_ranges_from_the_fermi_level": {"−1.5 to 0 eV": 0.6, "−0.3 to 0 eV": 0.44, "0 to 0.3 eV": 0.45, "0 to 1.5 eV": 0.45}, "shares_at_the_fermi_level_percent": {"Al 3p": 36, "Fe 3d": 36, "Y 4d": 15, "the rest": 14}, "states_at_the_fermi_level_per_eV_per_atom_of_its_element": {"Y 4d": 0.77, "Fe 3d": 0.94, "Al 3p": 0.21}}, "ground_state": {"method": "r²SCAN", "program": "our DFT code", "energy_above_hull_meV_per_atom": 67, "magnetic_order": "antiferromagnetic"}, "notes_on_the_results": {"notes": ["Within 1.5 eV of the Fermi level the density of states, per eV and atom and averaged over about 0.1 eV, is highest (0.79) at −1.40 eV. Within 1.5 eV of the Fermi level it is lowest (0.37) at +1.25 eV.", "The remaining notes are on the crystal's structure and ground state.", "In its magnetic order, a distortion shifts atoms by up to 0.02 Å, which is averaged out in the structure that is given."]}, "run_times": {"this_property": ["Our DFT code, r²SCAN single point with density of states (48 atoms, 75 k-points, 486-point k-mesh for the density of states, spin-polarised): 9.7 min on 16 vCPUs (AMD EPYC)."]}}